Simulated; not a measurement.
{"material": "amorphous Mg₀.₆Zr₀.₄O₁.₄ on GaN", "family": "amorphous insulators on GaN and silicon carbide", "design": {"channel": "GaN", "host": "Mg", "guest": "Zr", "share": 0.4, "nitrogen": 0}, "what": "one cell of amorphous Mg₀.₆Zr₀.₄O₁.₄", "formula": "Mg28Zr19O66", "method": "Quenched from the melt with the learned potential PET-MAD, which also gave the vibrations, and relaxed with its cell in r²SCAN (our DFT code). The gap with vibrations is from one snapshot, so its difference from the gap at rest is noisy. A gap is at Γ. It passes over one filled level for every 20 anions, and up to as many empty ones that are spread over fewer than ten atoms. The optical permittivity is from r²SCAN in VASP.", "check_against_measurements": {"summary": "Barriers for holes were compared with 18 photoemission values from three groups, mostly of simple oxides on GaN. A change of insulator within one group's values was 0.63 eV off, against 1.03 eV for predicting no change, but among the metal oxides alone it was hardly better than predicting no change. Barriers for electrons failed the same check (1.6 eV off, no better than no change), and oxynitrides, the interface's own dipole and the other properties are unchecked.", "properties": {"barrier for holes": {"bar": "missed, with an error in a change of 0.63 eV, where 0.5 was allowed and predicting no change gives 1.03", "least_change_taken_as_resolved": "0.65 eV"}}, "failed": {"barrier for electrons": "an error in a change of 1.63 eV, against a bar of 0.50 and 1.60 for predicting no change"}}, "known_limit": "Against 12 measured cases on GaN and SiC, ten of this method's conduction edges were within about 0.8 eV, as often high as low. MgO's was about 3 eV too low, and that of an oxide of Al and Ti 1.5 eV too high. So a change in the barrier for electrons between insulators was no better than predicting none.", "caveats": ["By our own rule, a cell is partly crystallised if its cations' strongest Bragg peak is over half a perfect crystal's. Glassy ones have 0.15 to 0.4 of it, and some lie between.", "The hybrid's gaps of these glasses can miss those of real films by about 2 eV either way. Silica's is 9.9 eV against a measured 8.9 (Afanas'ev and Stesmans, 2000), and MgO's barriers on GaN are 2.3 eV for holes and 0.1 for electrons, against a measured 1.2 and 2.8 (Supardan and colleagues, 2019)."], "quench_ps": 14.7, "partly_crystallised": false, "density_g_cm3": 4.16, "optical_permittivity_zz": 3.645, "gap_ev": {"r2scan": 4.229, "hse06": 5.278, "dielectric_dependent_pbe0": 6.26, "dielectric_dependent_pbe0_with_vibrations": 5.985}, "cations": {"Mg": {"anions_around": 4.857, "median_bond_angstrom": 2.04}, "Zr": {"anions_around": 6.158, "median_bond_angstrom": 2.116}}, "largest_force_left_ev_angstrom": 0.032, "structure_from_learned_potential": {"lattice_angstrom": [[11.156, 0.0, 0.0], [0.0, 11.156, 0.0], [0.0, 0.0, 11.156]], "sites_fractional": [["Zr", 0.8649, 0.4092, 0.0055], ["Mg", 0.2057, 0.8348, 0.4013], ["Mg", 0.2137, 0.1879, 0.7084], ["Mg", 0.1154, 0.6902, 0.5986], ["Mg", 0.6215, 0.9373, 0.2735], ["O", 0.5214, 0.2224, 0.1698], ["O", 0.8719, 0.7738, 0.2167], ["O", 0.3592, 0.8405, 0.4943], ["Mg", 0.8001, 0.5902, 0.5306], ["Zr", 0.6496, 0.0688, 0.7944], ["O", 0.0186, 0.8829, 0.009], ["O", 0.6538, 0.6162, 0.4241], ["Mg", 0.5725, 0.5562, 0.0068], ["O", 0.2248, 0.2558, 0.267], ["O", 0.5809, 0.6583, 0.8532], ["O", 0.711, 0.3812, 0.3155], ["O", 0.8438, 0.7587, 0.8611], ["O", 0.7426, 0.9432, 0.6686], ["O", 0.4666, 0.4118, 0.0238], ["Mg", 0.1456, 0.234, 0.9748], ["O", 0.6913, 0.4304, 0.9674], ["Zr", 0.5286, 0.5534, 0.7138], ["Mg", 0.6902, 0.1079, 0.065], ["Mg", 0.6449, 0.3666, 0.1492], ["O", 0.0661, 0.1458, 0.1172], ["O", 0.4258, 0.3453, 0.3528], ["Zr", 0.2658, 0.2516, 0.4574], ["O", 0.1202, 0.2004, 0.5546], ["O", 0.3501, 0.5942, 0.7117], ["Mg", 0.884, 0.4257, 0.3544], ["O", 0.5405, 0.0709, 0.6508], ["Zr", 0.7059, 0.7765, 0.7464], ["Mg", 0.8106, 0.186, 0.2628], ["O", 0.6716, 0.0965, 0.3225], ["O", 0.3112, 0.2388, 0.0226], ["O", 0.8701, 0.4057, 0.5336], ["O", 0.8659, 0.7335, 0.6191], ["Zr", 0.201, 0.8432, 0.1261], ["O", 0.3031, 0.5061, 0.1837], ["Zr", 0.9533, 0.046, 0.0214], ["O", 0.8387, 0.1737, 0.6203], ["Mg", 0.3891, 0.0013, 0.5696], ["O", 0.5873, 0.4386, 0.5843], ["Mg", 0.9219, 0.6244, 0.7605], ["Mg", 0.0709, 0.4506, 0.8471], ["O", 0.5971, 0.9191, 0.4508], ["O", 0.8387, 0.03, 0.1602], ["O", 0.6083, 0.8955, 0.8596], ["O", 0.5758, 0.7173, 0.6228], ["Mg", 0.0638, 0.3074, 0.212], ["Mg", 0.3355, 0.3864, 0.9041], ["O", 0.5602, 0.1394, 0.9374], ["O", 0.0763, 0.6869, 0.1156], ["O", 0.3645, 0.1035, 0.42], ["O", 0.7072, 0.7125, 0.0607], ["O", 0.5744, 0.9714, 0.1056], ["Mg", 0.1419, 0.525, 0.0957], ["Zr", 0.1503, 0.9342, 0.8074], ["O", 0.7579, 0.5473, 0.7103], ["O", 0.3044, 0.994, 0.1296], ["O", 0.4233, 0.5943, 0.3914], ["O", 0.1087, 0.9291, 0.2685], ["O", 0.9509, 0.5626, 0.9249], ["O", 0.13, 0.67, 0.4198], ["O", 0.9865, 0.9717, 0.733], ["Zr", 0.6908, 0.0708, 0.5088], ["Zr", 0.5703, 0.8147, 0.0182], ["O", 0.285, 0.7469, 0.2489], ["Mg", 0.9593, 0.242, 0.5064], ["Mg", 0.5148, 0.1814, 0.3466], ["Mg", 0.5727, 0.3156, 0.9045], ["O", 0.0857, 0.8589, 0.5341], ["O", 0.3442, 0.2701, 0.6186], ["O", 0.1949, 0.3322, 0.8085], ["O", 0.0547, 0.375, 0.038], ["O", 0.0727, 0.5444, 0.6945], ["O", 0.2561, 0.8468, 0.9431], ["Mg", 0.9297, 0.1399, 0.7727], ["Zr", 0.2948, 0.6832, 0.8649], ["Mg", 0.5157, 0.2705, 0.6423], ["Zr", 0.7869, 0.3645, 0.6858], ["O", 0.5814, 0.533, 0.1944], ["O", 0.4326, 0.6968, 0.0283], ["O", 0.0786, 0.1092, 0.8762], ["Zr", 0.7291, 0.6441, 0.251], ["O", 0.867, 0.5971, 0.37], ["O", 0.8116, 0.0841, 0.9042], ["O", 0.9467, 0.2625, 0.3341], ["O", 0.8604, 0.9901, 0.4369], ["O", 0.7894, 0.2632, 0.1022], ["O", 0.2258, 0.435, 0.4907], ["Mg", 0.4327, 0.0953, 0.0592], ["Mg", 0.2322, 0.4472, 0.6642], ["Mg", 0.9273, 0.9302, 0.2811], ["Zr", 0.3741, 0.3368, 0.1654], ["O", 0.47, 0.3997, 0.7901], ["O", 0.6048, 0.2297, 0.4929], ["O", 0.2685, 0.0192, 0.7119], ["O", 0.8497, 0.5414, 0.1343], ["O", 0.6578, 0.2562, 0.7574], ["O", 0.5719, 0.768, 0.2594], ["Mg", 0.1951, 0.0855, 0.227], ["Mg", 0.4305, 0.6454, 0.206], ["O", 0.2248, 0.5402, 0.9339], ["O", 0.9084, 0.337, 0.821], ["Mg", 0.005, 0.65, 0.2835], ["Zr", 0.2383, 0.5457, 0.3568], ["Zr", 0.5695, 0.449, 0.4041], ["Zr", 0.9257, 0.9028, 0.5823], ["Zr", 0.511, 0.757, 0.4534], ["Zr", 0.9067, 0.7125, 0.031], ["O", 0.1672, 0.7598, 0.7563], ["O", 0.08, 0.4828, 0.2674]]}, "structure_after_r2scan": {"lattice_angstrom": [[10.867, -0.225, 0.029], [-0.225, 11.31, 0.136], [0.029, 0.136, 11.274]], "sites_fractional": [["Zr", 0.8697, 0.4152, 0.0041], ["Mg", 0.2123, 0.8332, 0.3911], ["Mg", 0.2086, 0.1853, 0.717], ["Mg", 0.1559, 0.6943, 0.5984], ["Mg", 0.6246, 0.9463, 0.2801], ["O", 0.5199, 0.233, 0.1732], ["O", 0.8758, 0.7713, 0.213], ["O", 0.3527, 0.8301, 0.5059], ["Mg", 0.796, 0.589, 0.5311], ["Zr", 0.6411, 0.0678, 0.8007], ["O", 0.0234, 0.8823, 0.9967], ["O", 0.651, 0.6265, 0.4238], ["Mg", 0.5735, 0.5649, 0.0086], ["O", 0.219, 0.2506, 0.269], ["O", 0.5424, 0.6524, 0.8457], ["O", 0.7111, 0.406, 0.3185], ["O", 0.8345, 0.7511, 0.859], ["O", 0.7435, 0.9456, 0.6783], ["O", 0.4618, 0.4206, 0.0209], ["Mg", 0.1353, 0.2418, 0.9657], ["O", 0.691, 0.4357, 0.9752], ["Zr", 0.5242, 0.5418, 0.7031], ["Mg", 0.6899, 0.116, 0.0658], ["Mg", 0.6523, 0.3735, 0.1551], ["O", 0.0538, 0.1524, 0.1099], ["O", 0.4187, 0.345, 0.3551], ["Zr", 0.2598, 0.2347, 0.4607], ["O", 0.1128, 0.1778, 0.5616], ["O", 0.345, 0.5814, 0.697], ["Mg", 0.8922, 0.4281, 0.3589], ["O", 0.5388, 0.062, 0.6559], ["Zr", 0.6937, 0.7834, 0.7523], ["Mg", 0.8241, 0.1725, 0.2572], ["O", 0.6753, 0.1028, 0.3279], ["O", 0.303, 0.2478, 0.0248], ["O", 0.8782, 0.4016, 0.5369], ["O", 0.8458, 0.7324, 0.6225], ["Zr", 0.2069, 0.8452, 0.1211], ["O", 0.2993, 0.5074, 0.1875], ["Zr", 0.9531, 0.0404, 0.0146], ["O", 0.8391, 0.1688, 0.6241], ["Mg", 0.3851, 0.9931, 0.5752], ["O", 0.5751, 0.4356, 0.5711], ["Mg", 0.9152, 0.6257, 0.7573], ["Mg", 0.0803, 0.4693, 0.8465], ["O", 0.5917, 0.9196, 0.4531], ["O", 0.8345, 0.0225, 0.1562], ["O", 0.6033, 0.894, 0.8756], ["O", 0.5736, 0.7175, 0.6225], ["Mg", 0.0612, 0.3089, 0.2092], ["Mg", 0.3332, 0.3935, 0.9018], ["O", 0.5591, 0.1448, 0.9411], ["O", 0.0825, 0.6899, 0.1176], ["O", 0.3643, 0.0964, 0.4258], ["O", 0.7064, 0.7108, 0.0574], ["O", 0.5679, 0.9851, 0.1178], ["Mg", 0.1462, 0.5334, 0.0915], ["Zr", 0.1621, 0.9234, 0.8152], ["O", 0.748, 0.5328, 0.7092], ["O", 0.2916, 0.0074, 0.1114], ["O", 0.4148, 0.5958, 0.3905], ["O", 0.1074, 0.9274, 0.2618], ["O", 0.9597, 0.5726, 0.925], ["O", 0.1472, 0.6615, 0.4148], ["O", 0.9984, 0.9459, 0.7282], ["Zr", 0.6917, 0.0698, 0.5148], ["Zr", 0.5725, 0.8251, 0.0462], ["O", 0.3047, 0.773, 0.2449], ["Mg", 0.9603, 0.2424, 0.5082], ["Mg", 0.5178, 0.1868, 0.3504], ["Mg", 0.5738, 0.3203, 0.906], ["O", 0.0841, 0.8425, 0.52], ["O", 0.3398, 0.2669, 0.6162], ["O", 0.1893, 0.3379, 0.8065], ["O", 0.0601, 0.3826, 0.0393], ["O", 0.0732, 0.5573, 0.6919], ["O", 0.2695, 0.8359, 0.9454], ["Mg", 0.9309, 0.1007, 0.7581], ["Zr", 0.3311, 0.6864, 0.8609], ["Mg", 0.515, 0.2689, 0.6405], ["Zr", 0.7969, 0.3598, 0.691], ["O", 0.5728, 0.5359, 0.1978], ["O", 0.4385, 0.7019, 0.0388], ["O", 0.077, 0.1081, 0.8685], ["Zr", 0.7331, 0.6422, 0.252], ["O", 0.871, 0.5992, 0.3735], ["O", 0.8116, 0.0803, 0.901], ["O", 0.9462, 0.2624, 0.338], ["O", 0.8603, 0.9817, 0.4358], ["O", 0.7923, 0.267, 0.1074], ["O", 0.1992, 0.4107, 0.4911], ["Mg", 0.4301, 0.1068, 0.0619], ["Mg", 0.2236, 0.443, 0.658], ["Mg", 0.9258, 0.9241, 0.2804], ["Zr", 0.3719, 0.3426, 0.1632], ["O", 0.47, 0.3916, 0.7875], ["O", 0.6074, 0.2204, 0.4994], ["O", 0.2757, 0.0238, 0.7217], ["O", 0.8513, 0.5468, 0.1311], ["O", 0.6574, 0.2546, 0.759], ["O", 0.5831, 0.7756, 0.2521], ["Mg", 0.1838, 0.088, 0.2136], ["Mg", 0.4263, 0.6482, 0.2106], ["O", 0.2379, 0.5499, 0.9294], ["O", 0.9113, 0.3574, 0.83], ["Mg", 0.0117, 0.6524, 0.2826], ["Zr", 0.2299, 0.5232, 0.3617], ["Zr", 0.5593, 0.4614, 0.3972], ["Zr", 0.9285, 0.8892, 0.5761], ["Zr", 0.5089, 0.7573, 0.4571], ["Zr", 0.907, 0.7113, 0.0284], ["O", 0.209, 0.7698, 0.7467], ["O", 0.0689, 0.4802, 0.2675]]}, "run_times": ["r²SCAN and HSE06 on the channel's crystal in our DFT code (4 atoms): 11 s on 16 vCPUs (Intel Xeon).", "melt, quench and vibrations of the glass with PET-MAD, 6 runs (113 atoms): 1,947 to 2,046 s each on 4 vCPUs (AMD EPYC).", "r²SCAN relaxation of the glass in our DFT code, 6 runs (113 atoms): 136 to 338 s each on 16 vCPUs (AMD EPYC, Intel Xeon).", "levels of the glass in our DFT code, once with HSE06 and twice with dielectric-dependent PBE0, 6 runs (113 atoms): 216 to 600 s each on 16 vCPUs (AMD EPYC, Intel Xeon).", "melt and quench of the insulator on the channel with PET-MAD, 10 runs (297 atoms): 811 to 1,640 s each on 16 vCPUs (AMD EPYC, Intel Xeon).", "r²SCAN relaxation of the stack in our DFT code, 10 runs (387 atoms): 334 to 731 s each on 16 vCPUs (AMD EPYC)."]}